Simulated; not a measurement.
{"material": "Im-3m Cr(100) on R32 Ni₃Se₂(10-11)", "family": "joints between two conductors", "design": {"substrate": "Ni3Se2", "film": "Cr", "fit": 1}, "method": "One abrupt interface between two stoichiometric slabs in vacuum, at 0 K, with the film strained to the substrate. Indices are on the axes of each space group's standard setting. Each crystal was relaxed beforehand in r²SCAN+rVV10 in VASP. The learned potential PET-MAD ranked its faces and endings, and with D3 chose the arrangement, and but for magnetic metals and some other magnets set the film's thinning and inner displacements and each slab's far face, which DFT holds as they are. r²SCAN+rVV10 in our DFT code (PAW, 480 eV, dipole correction) relaxed up to 6 Å on each side of the interface, and the same atoms of each slab alone, for up to three pairs of endings. The values are those of the pair with the highest work of separation less the cost of its two cuts, which is the potential's less what the bare slabs gain in DFT.", "check_against_measurements": {"summary": "The works were compared with published values for 30 pairs. The 6 pairs of solid elements, whose values rest on estimated surface energies, were 0.27 J/m² off (root mean square), but the 24 of a metal on a carbide, nitride or boride, mostly measured as liquid drops and then raised by 28% (the median by which the solid metals' calculated surface energies exceed their liquids' measured surface tensions), were 1.3 J/m² too high on average, and their differences hardly beat predicting none (1.15 against 1.26 J/m²). The work functions of 41 faces, nearly all of elements, were 0.31 eV off, and 0.11 eV too low on average. Works between other compounds, and the distance, are unchecked. About a fifth of the library was added after this comparison: most of its magnets, ordered alloys and semimetals, every crystal of over 24 atoms, and those with Pr, Nd or a noble gas.", "properties": {"work of separation": {"bar": "missed, with an error in a change of 1.18 J/m², against a bar of 0.45 and 1.44 for predicting no change", "least_change_taken_as_resolved": "1.45 J/m²"}, "contact potential": {"bar": "missed, with an error in a change of 0.41 eV, against a bar of 0.30 and 0.82 for predicting no change", "least_change_taken_as_resolved": "0.45 eV"}}}, "warnings": ["r²SCAN makes chromium's moments several times too large, and its real order is a spin-density wave, so these values needn't be real chromium's.", "Chromium's calculated lattice constant is 2.3% over the measured one, so the strains aren't real chromium's.", "Nothing tests how far the two crystals would react in time, or whether this interface could be grown. Other faces, endings or oxygen contents can give very different values."], "substrate": {"formula": "Ni3Se2", "space_group": "R32", "lattice_lengths_A": [5.96, 5.96, 7.173], "face": "(10-11)", "cells_in_the_ending": 1, "outer_planes_before_relaxing": "NiSe, Ni at 1.1 Å, NiSe at 2.1 Å", "on_the_relaxed_bare_face": "each element's outermost atom lies at a depth of 0.0 Å for Se and 0.3 Å for Ni", "bare_work_function_eV": 4.63}, "film": {"formula": "Cr", "space_group": "Im-3m", "lattice_lengths_A": [2.951, 2.951, 2.951], "face": "(100)", "cells_in_the_ending": 1, "outer_planes_before_relaxing": "Cr, Cr at 1.5 Å, Cr at 3.0 Å", "space_group_note": "The group is that without the spins. The cell was relaxed in a magnetic order of lower symmetry.", "note": "The lattice lengths are the unstrained crystal's, and the bare levels the strained film's.", "bare_work_function_eV": 3.84}, "fit": "2 cells of Cr(100) on 1 of Ni₃Se₂(10-11), with [01-1] along [1-10-1], in 17.6 Å² and 31 atoms; the film is strained by +1.0% and −0.2% in the plane and −0.4% along its normal", "values": {"work_of_separation_J_per_m2": 2.42, "shortest_distance_across_A": 2.45, "contact_potential_eV": -0.79}, "standard_errors": {}, "definitions": {"work_of_separation_J_per_m2": "The energy to part the interface into two relaxed slabs, with the film still strained.", "shortest_distance_across_A": "The shortest distance between an atom of the substrate and one of the film.", "contact_potential_eV": "The film's work function less the substrate's, on the bare faces that join."}, "search": ["the learned potential PET-MAD, with D3's dispersion, relaxed 32 placings, and has a work of separation of 4.29 J/m² for this one", "Ni₃Se₂ ends, before relaxing and in one cell of its face, in NiSe, Ni at 1.1 Å, NiSe at 2.1 Å", "Cr ends, before relaxing and in one cell of its face, in Cr, Cr at 1.5 Å, Cr at 3.0 Å", "the potential has no spin, and was given V in place of Cr", "in the search, magnetic Cr kept its bulk's structure throughout"], "other_endings": [], "bonding": "shortest distance across 2.45 Å (Cr–Ni, the film's atom first); contacts within 1.17 times their covalent radii and 0.7 Å of both atoms' shortest: Cr–Ni 34.2 per nm² at 2.45–2.99 Å, Cr–Se 17.1 per nm² at 2.46–2.80 Å", "magnetism": ["bulk Cr is antiferromagnetic, with 2.7 µB on Cr, which came lowest from 3 collinear starts in VASP's r²SCAN before it was relaxed, by 293 meV for each magnetic atom; longer and non-collinear orders weren't tried, and the real crystal's may differ", "in our DFT code's spheres, which differ from VASP's, its magnetic atoms nearest the interface have 2.7 to 2.8 µB on Cr, against 3.3 µB on Cr at the bare face; inside the slab they have 2.5 µB on Cr", "Cr's cells are counted as magnetic ones, and its slab's moments needn't cancel", "with spins started as in the bulk, the joined cell has −0.2 µB, and its parts 0.0"], "moments_of_the_structures_atoms_bohr_magnetons": [0.0, 0.02, -0.0, 0.02, 0.0, -0.0, 0.0, 0.02, -0.03, -0.0, 0.0, -0.05, 0.18, 0.52, -0.02, -3.29, 2.67, -2.47, 2.54, -2.49, 2.51, -2.42, 2.84, -3.3, 2.67, -2.49, 2.54, -2.53, 2.51, -2.58, 2.74], "structure": {"cell_A": [[4.19, 0.0, 0.0], [-0.048, 4.19, 0.0], [0.0, 0.0, 35.84]], "symbols": "Se Ni Ni Ni Se Se Ni Ni Ni Se Se Ni Ni Ni Se Cr Cr Cr Cr Cr Cr Cr Cr Cr Cr Cr Cr Cr Cr Cr Cr", "substrate_atoms": 15, "positions_from_the_learned_potential_A": [[0.95, 0.86, 6.73], [0.01, 2.94, 7.04], [3.05, 0.89, 7.88], [0.93, 4.16, 8.97], [2.98, 3.0, 9.0], [1.02, 1.04, 11.02], [4.1, 3.1, 11.05], [3.09, 0.99, 12.09], [0.95, 4.14, 13.11], [3.04, 3.07, 13.18], [1.05, 1.07, 15.15], [4.14, 3.14, 15.27], [3.1, 1.02, 16.22], [0.99, 0.9, 17.54], [3.06, 3.05, 17.46], [0.99, 0.92, 29.11], [0.97, 3.02, 27.64], [0.99, 0.92, 26.17], [0.97, 3.02, 24.7], [0.99, 0.92, 23.23], [0.97, 3.02, 21.76], [0.99, 0.92, 20.29], [0.97, 3.02, 18.83], [3.06, 3.02, 29.11], [3.09, 0.92, 27.64], [3.06, 3.02, 26.17], [3.09, 0.92, 24.7], [3.06, 3.02, 23.23], [3.09, 0.92, 21.76], [3.06, 3.02, 20.29], [3.09, 0.92, 18.83]], "relaxed_positions_A": [[0.95, 0.86, 6.73], [0.01, 2.94, 7.04], [3.05, 0.89, 7.88], [0.93, 4.16, 8.97], [2.98, 3.0, 9.0], [1.02, 1.04, 11.02], [4.1, 3.1, 11.05], [3.09, 0.99, 12.09], [0.95, 4.19, 13.12], [3.04, 3.1, 13.16], [1.04, 1.2, 15.17], [4.14, 3.3, 15.23], [3.12, 1.23, 16.31], [1.02, 0.49, 17.5], [3.08, 3.26, 17.3], [0.99, 0.77, 29.35], [0.97, 2.86, 27.88], [0.99, 0.77, 26.41], [0.97, 2.86, 24.94], [0.99, 0.76, 23.45], [0.97, 2.85, 21.99], [0.99, 0.73, 20.48], [0.94, 2.77, 19.04], [3.06, 2.86, 29.35], [3.09, 0.77, 27.88], [3.06, 2.86, 26.41], [3.09, 0.77, 24.94], [3.06, 2.86, 23.47], [3.09, 0.76, 21.99], [3.06, 2.83, 20.54], [3.08, 0.76, 19.08]], "largest_force_eV_per_A": 0.06}, "run_times": ["structure search with the learned potential PET-MAD and D3 (31 atoms): 111 s on 16 vCPUs (Intel Xeon).", "r²SCAN+rVV10 relaxation of a slab in our DFT code, 4 runs (15 to 31 atoms): 15 to 612 s each on 16 vCPUs (AMD EPYC, Intel Xeon).", "r²SCAN+rVV10 single point of a slab in our DFT code, 3 runs (15 to 31 atoms): 14 to 179 s each on 16 vCPUs (AMD EPYC)."]}